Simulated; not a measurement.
{"formula": "CuMgCl3", "space_group": "P2_1/m", "property": "band gap", "method": {"name": "HSE06, without phonons or spin–orbit coupling, but for the values that name the coupling", "program": "dft", "known_error": "In our tests on 80 compounds of Cu or Ag, HSE06 missed the measured gap by 0.35 eV on average, and was usually too narrow."}, "notes": ["The remaining notes are on the crystal's structure and ground state.", "r²SCAN binds monovalent Cu in halides too weakly against divalent Cu and the metal, by 0.3 to 0.5 eV for each Cu atom in our tests against measurement. So it makes the real CuCl, CuBr and CuI unstable, and halides with less Cu too stable."], "caution": "The crystal's structure or ground state is in some doubt; see the notes after the results.", "structure": {"cell": {"a": 6.428, "b": 3.7, "c": 8.757, "beta": 91.53}, "sites": [["Cu", "2e", 0.1105, 0.25, 0.3489], ["Mg", "2e", 0.4102, 0.25, 0.8308], ["Cl", "2e", 0.0888, 0.25, 0.6662], ["Cl", "2e", 0.4522, 0.25, 0.3277], ["Cl", "2e", 0.7283, 0.25, 0.0036]], "relaxed_in": "r²SCAN+rVV10", "starting_structure": "a calculated one from the Alexandria database"}, "values": {"band_gap_eV": 3.81, "gap_type": "direct", "valence_top_at": "Γ", "conduction_bottom_at": "Γ", "least_direct_gap_eV": 3.81, "band_gap_with_spin_orbit_eV": 3.79}, "ground_state": {"method": "r²SCAN+rVV10", "program": "dft", "energy_above_hull_meV_per_atom": 42, "band_gap_eV": 2.45, "magnetic_order": "none"}, "notes_on_the_results": {"notes": ["The gap with spin–orbit coupling is HSE06's, less the 0.02 eV that the coupling takes from the gap in r²SCAN on this structure.", "The remaining notes are on the crystal's structure and ground state.", "The crystal's relaxation moved far from the starting structure.", "The crystal's strongest bonds, judged by their lengths, formed layers before its relaxation, and now form a three-dimensional network."]}, "run_times": {"this_property": ["HSE06 single point with band energies (10 atoms, 54 k-points, bands at 3 k-points): 23 s on 16 vCPUs (Intel Xeon).", "r²SCAN single point, 2 runs (10 atoms): 8 s (48 k-points) and 25 s (168 k-points) on 4 vCPUs (Intel Xeon).", "r²SCAN single point with band energies, 2 runs (10 atoms, 48 k-points): 8 s (bands at 11 k-points) and 15 s (bands at 98 k-points) on 4 vCPUs (Intel Xeon).", "r²SCAN+SOC single point with band energies (10 atoms, 48 k-points, with a search for the band edges over many further k-points): 14 s on 16 vCPUs (Intel Xeon).", "Together these used 14 vCPU-minutes.", "Of these, the runs added for a study of the band edges with spin–orbit coupling (methods run: r²SCAN, r²SCAN+SOC) used 7.5 vCPU-minutes.", "A calculation may also rest on runs that weren't added for it."]}}